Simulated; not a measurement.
{"formula": "Si2CN4", "space_group": "Aea2", "property": "a dopant's or impurity's charge states, levels and formation energy", "of": {"defect": "Zr on Si's site"}, "series": ["Guests on Si's site in Si2CN4 (Aea2)", "Zr on Si's site in different crystals"], "results": {"r²SCAN": {"method": {"name": "r²SCAN supercell at one k-point, searched from several starting structures in PBEsol, corrected for its size, and set against HSE06's band edges, with the energies of the states that are stable or nearly so from a larger supercell of 168 atoms", "program": "VASP 6.6.1 for the supercells and the alignment of the band edges, and our DFT code for the host's permittivities, gap in HSE06 and competing phases, with our own scripts for the search, the relaxations and the size correction", "known_error": "As it's run here, against 33 measured levels of 4d and 5d metals on a site (21 in Si or Ge), this method was 0.18 eV off on average, or 14% of the gap (35% at worst), and mostly too high, where guessing mid-gap is 26% off. Any that it didn't find in the gap (5) count as at its edge. That passed our mark. The tests of the method as it's run here weren't blind: the calculation, and our rules for which values count, were refined after results on those cases had been seen, though nothing was fitted to them. Formation energies were checked only for 8 interstitial 3d metals in Si, and were 0.43 eV (16%) from measured ones on average, and mostly too low.", "formation_energies": "They are VASP's, all shifted by under 0.01 eV, which is our DFT code's difference from it on single points at a charge of 0, each with its own elements. That is because VASP's PAW files here are lighter."}, "values": {"host_band_gap_in_HSE06_eV": 5.77, "stable_charges": [0, -2, -3], "further_charges_may_be_stable": true, "transition_levels": [{"charges": "0/-2", "above_valence_band_eV": 4.6, "below_conduction_band_eV": 1.17}, {"charges": "-2/-3", "above_valence_band_eV": 5.68, "below_conduction_band_eV": 0.09}], "formation_energy_with_fermi_level_at_valence_band_top_eV": {"0": 1.53, "-1": 6.14, "-2": 10.74, "-3": 16.42}, "formation_energy_with_fermi_level_in_mid_gap_eV": 1.53, "growth_for_these_energies": {"chemical_potentials_from_elements_at_0_K_eV": {"Zr": -4.49, "Si": -2.98}, "in_equilibrium_with": ["the phases into which the crystal would decompose, in its place", "elemental C", "solid Si₃N₄ from the Materials Project", "solid Zr₂(CN₂)N₂ from our own calculations"]}, "unpaired_electrons": {"0": 0, "-2": 0, "-3": 1}, "capture_of_a_carrier": {"charge_before": -2, "captures": "hole", "zero_phonon_line_eV": 4.59, "relaxation_energy_eV": 1.56, "mean_phonon_energy_meV": null, "huang_rhys_factor": null, "classical_barrier_to_nonradiative_capture_eV": null, "emission_peak_if_radiative_eV": 3.03, "emission_width_at_300_K_eV": null}}, "bader_charges": {"method": "Bader's partition of r²SCAN's density in our DFT code, on VASP's structures and spins, in units of e. They are usually much smaller than formal charges.", "by_the_cell's_charge": {"0": {"guest": 2.43, "atom_that_it_replaces": 3.25, "nearest_neighbours": [{"element": "N", "count": 4, "mean_charge": -2.03, "in_the_perfect_crystal": -2.26}]}, "−2": {"guest": 2.34, "atom_that_it_replaces": 3.25, "nearest_neighbours": [{"element": "C", "count": 1, "mean_charge": 0.91, "in_the_perfect_crystal": 1.94}, {"element": "N", "count": 4, "mean_charge": -2.02, "in_the_perfect_crystal": -2.26}]}, "−3": {"guest": 2.11, "atom_that_it_replaces": 3.25, "nearest_neighbours": [{"element": "N", "count": 5, "mean_charge": -2.02, "in_the_perfect_crystal": -2.17}]}}}, "second_code": {"method": "Our DFT code repeated the stable states in r²SCAN as single points on VASP's structures and spins, with its own PAW files and its own energies of the elements. It then searched each for a lower electronic state, with the spin free and the atoms held. The structures, the band edges, any change in a larger supercell and any hydrogen-like estimate are taken from the first calculation, so those aren't checked. For a localised carrier only the closed shell at its structure was repeated, since its energy is taken from that.", "levels_above_valence_band": {"(0/−2)": {"VASP_eV": 4.6, "dft_eV": 4.63, "difference_as_percent_of_the_gap": 0.6}, "(−2/−3)": {"VASP_eV": 5.68, "dft_eV": 5.67, "difference_as_percent_of_the_gap": -0.2}}, "formation_energy_from_the_elements_in_mid_gap": {"VASP_eV": 0.03, "dft_eV": 0.02}, "search_by_charge": {"0": "It found no state more than 0.05 eV lower.", "−2": "It found no state more than 0.05 eV lower.", "−3": "It found no state more than 0.05 eV lower."}}, "g0w0": {"method": "Our DFT code ran G₀W₀ from r²SCAN, without spin–orbit coupling, on the host's own cell, with a k-mesh of 3×3×3, and on the defect's closed shells, with the supercell's 84 sites and one k-point. A closed shell's quasiparticle gives the level with the atoms held, and our own code corrects that for the cell's size, taking its charge as a point. VASP's energy of the relaxation that follows is added where an electron leaves, and subtracted where one arrives. A level that takes several electrons at once is the mean of its steps. These levels weren't converged in the cell's size or checked against measurements, and a d or f level can depend strongly on the functional from which G₀W₀ starts.", "host's_gap_eV": 7.07, "levels": {"(0/−2)": {"r²SCAN's_level_as_percent_of_HSE06's_gap": 80, "G₀W₀'s_level_above_its_valence_band_eV": 5.23, "as_percent_of_its_gap": 74, "steps": [{"from_charge": 0, "to_charge": -1, "G₀W₀'s_level_with_the_atoms_held_eV": 6.08, "r²SCAN's_relaxation_energy_eV": 0.85, "change_in_a_larger_supercell_eV": 0.03}, {"from_charge": -2, "to_charge": -1, "G₀W₀'s_level_with_the_atoms_held_eV": 3.54, "r²SCAN's_relaxation_energy_eV": 1.56, "change_in_a_larger_supercell_eV": 0.1}]}, "(−2/−3)": {"r²SCAN's_level_as_percent_of_HSE06's_gap": 98, "G₀W₀'s_level_above_its_valence_band_eV": 6.49, "as_percent_of_its_gap": 92, "steps": [{"from_charge": -2, "to_charge": -3, "G₀W₀'s_level_with_the_atoms_held_eV": 7.13, "r²SCAN's_relaxation_energy_eV": 0.7, "change_in_a_larger_supercell_eV": 0.06}]}}}}, "HSE06": {"method": {"name": "HSE06 supercell at one k-point, with the atoms relaxed from where r²SCAN left them after a search in PBEsol, and also from where the other hybrid did, and corrected for its size, with r²SCAN's changes of energy in a larger supercell of 168 atoms", "program": "Our DFT code, after the semilocal runs in VASP 6.6.1, with our own scripts for the search, the relaxations and the size correction", "known_error": "As it's run here, against 33 measured levels of 4d and 5d metals on a site (21 in Si or Ge), this method was 0.12 eV off on average, or 10% of the gap (32% at worst), and mostly too high, where guessing mid-gap is 26% off. Any that it didn't find in the gap (6) count as at its edge. That passed our mark. The tests of the method as it's run here weren't blind: the calculation, and our rules for which values count, were refined after results on those cases had been seen, though nothing was fitted to them."}, "values": {"stable_charges": null, "transition_levels": null}}, "DD-RSH-CAM": {"method": {"name": "DD-RSH-CAM supercell at one k-point, with the atoms relaxed from where r²SCAN left them after a search in PBEsol, and also from where the other hybrid did, and corrected for its size, with r²SCAN's changes of energy in a larger supercell of 168 atoms", "program": "Our DFT code, after the semilocal runs in VASP 6.6.1, with our own scripts for the search, the relaxations and the size correction", "known_error": "As it's run here, against 31 measured levels of 4d and 5d metals on a site (21 in Si or Ge), this method was 0.17 eV off on average, or 13% of the gap (32% at worst), and mostly too high, where guessing mid-gap is 25% off. Any that it didn't find in the gap (6) count as at its edge. That passed our mark. It gave no value for 2 more. The tests of the method as it's run here weren't blind: the calculation, and our rules for which values count, were refined after results on those cases had been seen, though nothing was fitted to them."}, "values": {"host_band_gap_eV": 7.46, "stable_charges": null, "transition_levels": [{"charges": "+1/0", "above_valence_band_eV": null, "below_conduction_band_eV": null}, {"charges": "0/-1", "above_valence_band_eV": 5.56, "below_conduction_band_eV": 1.89}, {"charges": "-1/-2", "above_valence_band_eV": 5.87, "below_conduction_band_eV": 1.59}, {"charges": "-2/-3", "above_valence_band_eV": 6.73, "below_conduction_band_eV": 0.73}], "capture_of_a_carrier": {"charge_before": -1, "captures": "hole", "zero_phonon_line_eV": 5.56, "relaxation_energy_eV": 0.96, "mean_phonon_energy_meV": 99, "huang_rhys_factor": null, "classical_barrier_to_nonradiative_capture_eV": 5.53, "emission_peak_if_radiative_eV": 4.6, "emission_width_at_300_K_eV": 0.74}}}}, "agreement": "This defect has no settled list of stable charges in HSE06 or DD-RSH-CAM, so the functionals aren't compared on those, or on whether it has donor or acceptor levels. The one level that can be compared is (−2/−3): r²SCAN and DD-RSH-CAM put it 98% and 90% of the way up their gaps, and differ by 8% of the gap. Levels that aren't settled in HSE06 and DD-RSH-CAM are left out of this comparison, and may differ more. These results aren't independent: the hybrids start from r²SCAN's structures and spins, or from each other's, and try no other charge, and r²SCAN takes HSE06's band edges. At a charge of −3 the two hybrids ended in different structures. Each tried the other's only where its notes say so, and no value of r²SCAN's comes from either.", "formation_energy_from_the_elements_in_mid_gap": {"about": "The guest comes from its element at 0 K, and any atom that it replaces returns to its own, so no compound limits their chemical potentials. The Fermi level is in the middle of HSE06's gap, and each method has its own lowest charge there. The elements have r²SCAN's structures and magnetic orders in each method, but for weak moments and moves worth under 0.05 eV, and any change that r²SCAN found in a larger supercell is added in each. Unless it's noted otherwise, the r²SCAN and rev-vdW-DF2 values are VASP's, shifted by our DFT code's difference from it on single points in r²SCAN. The HSE06 value comes from the same code and supercells as its levels, with no dispersion forces. The rev-vdW-DF2 value comes from single points in VASP on r²SCAN's structures and spins, at each charge within 0.5 eV of the lowest in r²SCAN. HSE06's and rev-vdW-DF2's formation energies haven't been checked against measurements.", "r²SCAN": {"program": "VASP, shifted towards our DFT code", "charge": 0, "energy_eV": 0.02}, "HSE06": {"no_value": "It isn't settled in this method."}, "rev-vdW-DF2": {"program": "VASP, shifted towards our DFT code", "charge": 0, "energy_eV": 0.12}, "agreement": {"on_the_sign": "too near zero to tell", "spread_eV": 0.1}}, "explaining_quantities": {"about": "These are for the first supercell, and the charges that came out stable, except those whose energy is only an estimate. Each functional relaxes from the last one's structure, and stops once it's predicted to gain under 8 meV more (16 in r²SCAN, after its first step), so distances may be a few hundredths of an Å off its own minimum, or still the last one's. One k-point can split bonds that should be equal, by as much as 6% for a soft centre in a narrow gap, and so a splitting of that size doesn't show a real distortion. A guest's move off its site may be false too. Orbitals are Kohn–Sham ones at the supercell's one k-point, which misses the band edges, and count from that functional's own valence-band top with no correction for the cell's charge, so they aren't transition levels. The nearest atoms needn't all be bonded.", "host_band_edges_on_r²SCAN's_structure_with_the_mean_potentials_aligned": {"r²SCAN": {"valence_band_top_eV": 0.0, "conduction_band_bottom_eV": 4.94}, "HSE06": {"valence_band_top_eV": -0.61, "conduction_band_bottom_eV": 5.17}}, "host_static_permittivity_in_r²SCAN_principal_values": [5.0, 5.1, 8.9], "r²SCAN": {"moments_and_shares": "within VASP's atomic spheres", "nearest_atoms_of_the_replaced_atom_Å": {"N": [1.69, 1.72, 1.73, 1.73]}, "by_charge": {"+1": {"is_settled": false, "nearest_atoms_Å": {"N": [2.0, 2.01, 2.02, 2.17]}, "guest_off_its_site_Å": 0.31, "largest_move_of_a_host_atom_Å": 0.96, "percent_of_the_trapped_carrier_on_the_guest": 2}, "0": {"nearest_atoms_Å": {"N": [2.03, 2.04, 2.04, 2.05]}, "guest_off_its_site_Å": 0.35, "largest_move_of_a_host_atom_Å": 0.88, "the_cell's_moment_μB": 0, "highest_filled_orbital": {"eV": -0.04, "percent_on_the_guest": 0}, "lowest_empty_orbital": {"eV": 4.05, "percent_on_the_guest": 77}}, "-2": {"nearest_atoms_Å": {"N": [2.1, 2.11, 2.13, 2.17], "C": [2.25]}, "guest_off_its_site_Å": 0.7, "largest_move_of_a_host_atom_Å": 1.6, "the_cell's_moment_μB": 0, "highest_filled_orbital": {"eV": 2.23, "percent_on_the_guest": 17}, "lowest_empty_orbital": {"eV": 4.04, "percent_on_the_guest": 70}}, "-3": {"nearest_atoms_Å": {"N": [2.06, 2.11, 2.14, 2.32, 2.43]}, "guest_off_its_site_Å": 0.75, "largest_move_of_a_host_atom_Å": 1.21, "the_cell's_moment_μB": 1, "moment_on_the_guest_μB": 0.49, "highest_filled_orbital": {"eV": 3.49, "percent_on_the_guest": 72}, "lowest_empty_orbital": {"eV": 4.25, "percent_on_the_guest": 12}}}}, "HSE06": {"moments_and_shares": "Hirshfeld's and Voronoi's, in our DFT code", "nearest_atoms_of_the_replaced_atom_Å": {"N": [1.69, 1.72, 1.73, 1.73]}, "by_charge": {"0": {"is_settled": false, "nearest_atoms_Å": {"N": [2.02, 2.03, 2.03, 2.03]}, "guest_off_its_site_Å": 0.33, "largest_move_of_a_host_atom_Å": 0.84, "the_cell's_moment_μB": 0, "highest_filled_orbital": {"eV": -0.06, "percent_on_the_guest": 0}, "lowest_empty_orbital": {"eV": 5.02, "percent_on_the_guest": 51}}, "-2": {"is_settled": false, "nearest_atoms_Å": {"N": [2.09, 2.1, 2.12, 2.16], "C": [2.24]}, "guest_off_its_site_Å": 0.69, "largest_move_of_a_host_atom_Å": 1.6, "the_cell's_moment_μB": 0, "highest_filled_orbital": {"eV": 2.23, "percent_on_the_guest": 11}, "lowest_empty_orbital": {"eV": 4.99, "percent_on_the_guest": 45}}}}, "DD-RSH-CAM": {"moments_and_shares": "Hirshfeld's and Voronoi's, in our DFT code", "nearest_atoms_of_the_replaced_atom_Å": {"N": [1.69, 1.72, 1.73, 1.73]}, "by_charge": {"+1": {"is_settled": false, "nearest_atoms_Å": {"N": [1.98, 2.0, 1.99, 2.16]}, "guest_off_its_site_Å": 0.23, "largest_move_of_a_host_atom_Å": 0.88, "the_cell's_moment_μB": 1, "moment_on_the_guest_μB": 0.01, "highest_filled_orbital": {"eV": -0.04, "percent_on_the_guest": 0}, "lowest_empty_orbital": {"eV": 2.23, "percent_on_the_guest": 3}}, "0": {"is_settled": false, "nearest_atoms_Å": {"N": [2.01, 2.02, 2.02, 2.03]}, "guest_off_its_site_Å": 0.27, "largest_move_of_a_host_atom_Å": 0.77, "the_cell's_moment_μB": 0, "highest_filled_orbital": {"eV": -0.09, "percent_on_the_guest": 0}, "lowest_empty_orbital": {"eV": 6.71, "percent_on_the_guest": 50}}, "-1": {"is_settled": false, "nearest_atoms_Å": {"N": [2.09, 2.09, 2.11, 2.13]}, "guest_off_its_site_Å": 0.45, "largest_move_of_a_host_atom_Å": 1.24, "the_cell's_moment_μB": 1, "moment_on_the_guest_μB": 0.73, "highest_filled_orbital": {"eV": 3.85, "percent_on_the_guest": 66}, "lowest_empty_orbital": {"eV": 7.46, "percent_on_the_guest": 30}}, "-2": {"is_settled": false, "nearest_atoms_Å": {"N": [2.08, 2.1, 2.11, 2.16], "C": [2.26]}, "guest_off_its_site_Å": 0.65, "largest_move_of_a_host_atom_Å": 1.57, "the_cell's_moment_μB": 0, "highest_filled_orbital": {"eV": 2.38, "percent_on_the_guest": 11}, "lowest_empty_orbital": {"eV": 6.64, "percent_on_the_guest": 45}}, "-3": {"is_settled": false, "nearest_atoms_Å": {"N": [2.05, 2.13, 2.13, 2.14]}, "guest_off_its_site_Å": 0.5, "largest_move_of_a_host_atom_Å": 1.28, "the_cell's_moment_μB": 1, "moment_on_the_guest_μB": 0.74, "highest_filled_orbital": {"eV": 3.72, "percent_on_the_guest": 66}, "lowest_empty_orbital": {"eV": 7.04, "percent_on_the_guest": 4}}}}}, "structure": {"host": {"relaxed_in": "r²SCAN", "relaxed_by": "our DFT code", "cell": {"a": 5.467, "b": 13.926, "c": 4.85}, "sites": [["Si", "8b", 0.097, 0.2023, 0], ["C", "4a", 0, 0, 0.0491], ["N", "8b", 0.0282, 0.0856, 0.0553], ["N", "8b", 0.1257, 0.228, 0.6543]], "starting_structure": "a calculated one from the Materials Project"}, "defect_in_r²SCAN": {"supercell_vectors_Å": [[10.935, 0.0, 0.0], [5.467, -6.963, -7.274], [5.467, 6.963, -7.274]], "the_16_nearest_atoms_from_the_guest_by_charge_Å": {"+1, not settled": [["N", 0.39, 0.42, -1.92], ["N", 1.82, 0.44, 0.72], ["N", -1.12, 1.48, 0.78], ["N", -0.86, -1.88, 0.65], ["N", -2.28, 1.08, -1.68], ["Si", -0.81, 1.48, -2.52], ["C", -0.52, -2.99, 0.36], ["Si", 1.9, 0.23, 2.42], ["Si", -2.61, 1.65, -0.06], ["Si", -0.92, 1.64, 2.47], ["N", 0.33, 0.59, 3.07], ["Si", 1.95, 0.13, -2.56], ["Si", 2.96, 1.47, -0.07], ["N", 2.34, -1.48, -2.26], ["N", -0.38, 3.06, -2.13], ["N", 3.12, 1.11, -1.75]], "0": [["N", 0.43, 0.39, -1.94], ["N", 1.86, 0.44, 0.71], ["N", -0.73, -1.77, 0.73], ["N", -1.09, 1.54, 0.79], ["C", -0.46, -2.91, 0.43], ["N", -2.22, 1.08, -1.68], ["Si", -0.75, 1.47, -2.53], ["Si", -2.56, 1.66, -0.07], ["Si", 1.94, 0.23, 2.4], ["Si", -0.89, 1.66, 2.47], ["N", 0.38, 0.61, 3.08], ["Si", 1.99, 0.13, -2.57], ["Si", 2.99, 1.45, -0.07], ["N", 2.42, -1.49, -2.31], ["N", -0.33, 3.05, -2.14], ["N", 3.16, 1.11, -1.76]], "-2": [["N", 1.68, 0.96, 0.81], ["N", -1.29, 1.45, 0.81], ["N", 0.1, 1.06, -1.85], ["N", 0.63, -1.6, 1.32], ["C", -0.28, -2.17, 0.52], ["N", 1.81, -0.92, -1.93], ["Si", 1.63, 0.73, -2.46], ["Si", 1.79, 0.57, 2.47], ["Si", -1.02, 1.94, 2.4], ["Si", -2.7, 1.98, 0.03], ["N", 0.21, 1.03, 3.19], ["Si", 2.73, 1.99, 0.02], ["Si", -1.09, 2.09, -2.45], ["C", 1.65, -2.02, 2.27], ["N", -0.75, -3.36, 0.44], ["N", -2.59, 1.68, -1.67]], "-3": [["N", 0.05, 1.13, -1.72], ["N", 1.53, 1.08, 0.98], ["N", -1.6, -1.37, 0.38], ["N", -1.42, 1.58, 0.92], ["N", 1.71, -0.88, -1.48], ["C", -1.1, -2.46, 0.47], ["Si", 1.59, 0.63, -2.25], ["Si", 1.6, 0.79, 2.62], ["Si", -1.2, 2.08, -2.27], ["Si", 2.64, 2.04, 0.14], ["Si", -1.22, 1.99, 2.52], ["C", 2.52, -1.99, -1.28], ["Si", -2.89, 1.94, 0.17], ["N", 0.04, 1.09, 3.33], ["N", -2.7, 1.63, -1.53], ["N", 2.79, 1.74, -1.57]]}}}, "notes": {"on all the methods": ["Charges from +2 to −3 were calculated, in a supercell of 84 atoms whose images lie 10.9 Å apart. There, at one mean-value k-point, away from Γ, VASP relaxed 94 defect structures with PBEsol, and then, with r²SCAN, the best at each charge that the defect held. A relaxation stops, often at its first step in the second functional, once it is predicted to gain under 4 meV more in the first or 8 meV in the second (16 after its first step), and that gain is counted. One that runs out of steps may have up to 50 meV left. The size correction (after Kumagai and Oba) uses a static permittivity of 5.0 to 8.9 by axis. Of the structures in PBEsol, 32 began from random distortions, at charges of 0, −1, −2 and −3. Where PBEsol left other forms near the best there, the lowest few were relaxed in r²SCAN too. Last, five in PBEsol began from the best structure of a nearby charge, which led to a lower state at a charge of −2. That stage, with its finds carried to nearby charges, lowered the first supercell's own state by 0.54 eV at −2. Since the first supercell's size can decide between close structures, one more of them, at a charge of −3, was relaxed in r²SCAN in a larger one too. So was one that came of relaxing a winner's structure at a nearby charge in the first supercell, at a charge of −2. For the charge −3 such a structure lies 0.21 eV (4% of HSE06's gap) below the earlier choice there, and 0.18 eV below it in the first supercell. It takes that one's place in both cells. A structure that was replaced didn't go on to the hybrids, in which it could be the lower.", "An electron that might trap itself beside it wasn't sought.", "Every value leaves out spin–orbit coupling, which in r²SCAN hardly changes the host's gap.", "The host was relaxed with its symmetry kept. On a coarser k-mesh that both codes took, VASP's gap with the supercell's PAW files differs from our DFT code's in HSE06 by +0.001 eV (+0.0%), and in DD-RSH-CAM by +0.026 eV (+0.4%).", "DD-RSH-CAM's share of exact exchange comes from the electronic permittivity in r²SCAN, and wasn't made self-consistent. Fitted to the screening in the random-phase approximation on r²SCAN's bands, its inverse range is 1.31 Å⁻¹.", "The search can still miss a lower structure. In 91 settled defects of a random sample, twelve further random starting structures at each charge that they held lowered the least energy at some Fermi level by over 0.1 eV in 11, in r²SCAN's first supercell. The median of those falls was 0.4 eV (17% of the gap), and the largest 1.9 eV. Counting unstable charges too, 27 of 424 states fell by over 0.1 eV. This record's values include no such further random structures.", "To scale any error here, 0.1 eV is 1.7% of this crystal's gap in HSE06. The tests and other runs of ours that the methods' notes cite mostly used earlier builds of the programs."], "on r²SCAN": ["Aligned by the mean electrostatic potential, HSE06's valence-band top lies 0.61 eV below r²SCAN's, and its conduction-band bottom 0.23 eV above r²SCAN's, whose gap is 4.94 eV with the supercell's settings. Unless it is said below, a deep level stays put while those edges move, so its depth changes by that edge's shift.", "With r²SCAN, VASP also relaxed the states that are stable or nearly so in a larger supercell, of 168 atoms whose images lie 13.9 Å apart, and corrected them likewise. That changed their energies by +0.01 eV at +1 with the hole trapped, 0.00 eV at 0, +0.03 eV at −1, +0.12 eV at −2 and +0.18 eV at −3. The results include those changes, while the structures and the relaxation that follows a capture are the first cell's. Any other charge takes the change of the nearest one that was repeated without a trapped carrier, or of that one's earlier structure where the larger cell chose another. Counting from the valence-band top, and with the structures that the larger cell chose, the first cell alone gave (+1/0) at 0.42 eV; (0/−2) at 4.54 eV; (−2/−3) at 5.63 eV. Not all of that is settled.", "The level (0/−2) takes more than one electron at once, but there the charge −1 lies 0.01 eV higher, so near that a negative U isn't shown.", "At a charge of 0, it has 4 N at 2.04 Å, where Si had 4 N at 1.69 to 1.73 Å, and lies 0.3 Å off the site, and one N atom has moved 0.9 Å away from the defect's site. At a charge of −2, it has 4 N at 2.10 to 2.17 Å and 1 C at 2.25 Å, where Si had 4 N at 1.69 to 1.73 Å, and lies 0.7 Å off the site, and one N atom has moved 1.6 Å away from the defect's site. At a charge of −3, with one unpaired electron and 75% of the atoms' spin on one Zr, it has 5 N at 2.06 to 2.43 Å, where Si had 4 N at 1.69 to 1.73 Å, and lies 0.8 Å off the site, and one C atom has moved 1.2 Å towards the defect's site. At a charge of +1 the defect has the localised hole. 40% of its orbital is on one N, with 47% in all on three more N nearby. The first N's bond to C, of 1.21 Å, lengthens by 0.01 Å, and its bond to Si, of 1.68 Å, lengthens by 0.06 Å.", "By these energies the crystal can't form from N₂ at 1000 K and 1 bar (−1.03 eV for N), so, of the growths that its competing phases allow, the one that needs the least of that gas is taken, whether or not it is the best. These energies put the crystal 82 meV per atom above its competing phases of other formulas, so it is taken as level with them, which narrows the chemical potentials' range or fixes them.", "At a charge of −2 the defect can capture a hole from the valence-band top, which frees 4.59 eV. The atoms then rearrange, by 13.3 amu^½ Å in mass-weighted distance, and give 1.56 eV to phonons, so the emission peaks at 3.03 eV. Of that relaxation, 0.17 eV is the correction for the cell's size, mostly for the ions' polarisation beyond it. The motion and its forces are only those within the cell. An atom moves by 1.5 Å or more, even to the nearest copy of the final structure. Any error in HSE06's gap passes into these energies. So this capture's relaxation probably includes a step from one well to another, which one pair of parabolas doesn't describe, and no phonon energy, Huang–Rhys factor, barrier or width is given. This capture is at the level (−1/−2), 4.59 eV above the valence-band top and 1.18 eV below the conduction-band bottom. That isn't among the levels above, since the state at a charge of −1 misses being stable by 0.01 eV where it comes nearest. In that state, with one unpaired electron and 86% of the atoms' spin on one Zr, it has 4 N at 2.08 to 2.14 Å, where Si had 4 N at 1.69 to 1.73 Å, and lies 0.5 Å off the site, and one N atom has moved 1.4 Å away from the defect's site. This isn't the light of a transition within Zr's own d or f shells, which wasn't calculated. The hole is taken from its band's edge, though by this method it first traps itself in this crystal, by 0.30 eV, which would lower the zero-phonon line by as much. In our tests of an earlier version of this method in GaN, emission peaks were 0.15 to 0.9 eV too low, or 4 to 26% of its gap.", "Where Zr has a partly filled d or f shell, its levels are less sure, since r²SCAN misplaces such a shell. That near the conduction-band bottom, and at so high a charge, (−2/−3) may not lie in the gap at all, given the error of the correction for the cell's size. The search stops at a charge of −3, though the defect may have room for more electrons. So a level may be missing, and the formation energy too high where the Fermi level is high. Runs beyond it were made, but some didn't settle or moved atoms too far out for this cell.", "A hole traps itself beside it by 0.40 eV, and in the perfect crystal by 0.30 eV, so the defect hardly binds it, and the energy and levels at a charge of +1 aren't counted.", "These numbers aren't settled, and are only for information. With the Fermi level at the valence-band top, the formation energy came out at 3.12 eV at a charge of +2 and 1.13 eV at +1. A localised carrier's energy is from an orbital of the distorted cell without it, and moves with its band edge from r²SCAN to HSE06. Counted from the valence-band top, the runs put the level (+1/0) at 0.40 eV.", "With the Fermi level less than 0.40 eV below the conduction-band bottom its energy is below zero, so it would form until it had pushed the Fermi level back. No growth is in equilibrium with so unstable a crystal. ", "The supercell's shape and volume were held, and the strain around this Zr reaches its images, so the formation energies may be too high or too low.", "The size correction reaches 1.7 eV in the first supercell, so the energy at a charge of −3 is less sure. The level (−2/−3) lies inside r²SCAN's own conduction band, and would leave the gap if it moved with that edge to HSE06's. In GaN, two holes that spread as far over their neighbours as this one still came out about 0.2 eV too deep, or 6% of its gap, in the larger supercell. By this method, the last electron at a charge of −2 and −3 is bound hardly more deeply, if at all, than one that traps itself in the perfect crystal, which gains 1.38 eV with its self-interaction avoided. So it may belong or pass to the host, and those charges may not be stable. HSE06 often makes so wide a gap too narrow, by a few tenths of an eV or, in the widest, by over 2 eV, so levels may lie further from one edge or both than is given, and one just inside the true gap may be missed. The edges' error also passes into the formation energies of charged states, and of those with a shallow or localised carrier.", "The chemical potentials rest on energies at 0 K in r²SCAN, by our DFT code, of the elements, the host and any competing phases, each relaxed within its symmetry and searched for lower magnetic states in small cells. Those phases were picked from lists of known and predicted crystals by earlier calculations and learned potentials' estimates, so one may have been missed. Unmeasured cells that seem to be only the host with a little of the guest weren't counted.", "The potentials depend on a compound of which our lists have no measured structure. If it isn't really so stable, the defect would usually cost less.", "Only the nearest neighbours are listed, so longer bonds may be left out."], "on HSE06": ["Our DFT code then relaxed the perfect cell and eight of the defect's structures in HSE06, on the same lattice. The perfect cell's atoms moved by up to 0.01 Å, which gained 0.07 eV, and the defect's structures were given the same moves beforehand. The valence-band top and the gap of 5.78 eV are HSE06's by our DFT code for the crystal's own cell, whose atoms were relaxed likewise, but on a k-mesh and with its symmetry kept. That widened the gap by 0.01 eV.", "At each structure's end our DFT code searched for a lower electronic state, with the net spin free. The atoms were held in that search, so it can miss a state that is lower only once they have moved. For the states that count it found none more than 0.03 eV lower.", "At a charge of −2 the defect was also relaxed from the structure and spin that it has in DD-RSH-CAM, which gave no clearly lower state that it holds tightly. At a charge of −3 the defect was also relaxed from the structure and spin that it has in DD-RSH-CAM, which gave no clearly lower state that it holds tightly.", "With r²SCAN, VASP also relaxed the states that are stable or nearly so in a larger supercell, of 168 atoms whose images lie 13.9 Å apart, and corrected them likewise. That changed their energies by +0.01 eV at +1, 0.00 eV at 0, +0.03 eV at −1, +0.12 eV at −2 and +0.18 eV at −3. HSE06 wasn't run in that cell, and its energies at those charges are given the same changes. Any other charge takes the change of the nearest one that was repeated without a trapped carrier, or of that one's earlier structure where the larger cell chose another. Where its own hole is spread and not trapped, that state takes the change of the one without it.", "Its levels in HSE06 aren't settled, since the study in r²SCAN, with self-interaction taken out, traps a hole on it, and the hybrid binds it less than that study does, and by under 0.6 eV if at all, starting from a structure from that study.", "Counting from the valence-band top, the study from r²SCAN's energies, in HSE06's gap of 5.77 eV on r²SCAN's structure, has (+1/0) at 0.40 eV; (0/−2) at 4.60 eV; (−2/−3) at 5.68 eV. That study's energy at a charge of +1 isn't plain r²SCAN's, whose self-interaction tends to spread a carrier. The trapped hole's energy is taken from its orbital, as calculated in the same structure without that carrier. Not all of that study's levels are settled.", "These further numbers aren't settled. By HSE06's own states, at +2, +1, 0, −1, −2 and −3, (+1/0) lies 0.10 eV inside the valence band, and (0/−2) lies 1.21 eV below the conduction-band bottom. The energy of so spread a hole depends on the cell. At its one k-point, the perfect crystal's highest filled level lies 0.08 eV below the valence-band top, and the hole gains up to 0.12 eV by exchange with itself."], "on DD-RSH-CAM": ["Our DFT code then relaxed the perfect cell and eight of the defect's structures in DD-RSH-CAM, on the same lattice. The perfect cell's atoms moved by up to 0.05 Å, which gained 0.36 eV, and the defect's structures were given the same moves beforehand. The valence-band top and the gap of 7.46 eV are DD-RSH-CAM's by our DFT code for the crystal's own cell, whose atoms were relaxed likewise, but on a k-mesh and with its symmetry kept. That widened the gap by 0.04 eV. DD-RSH-CAM's share of exact exchange falls from 100% at short range to 30% at long range, which is the inverse of the crystal's electronic permittivity, and is half way between at 0.4 Å.", "The study in r²SCAN has these doubts. A hole traps itself beside it by 0.40 eV, and in the perfect crystal by 0.30 eV, so the defect hardly binds it, and the energy and levels at a charge of +1 aren't counted. The hybrid started only from its structures and what those became in the other hybrid, so a level beside a charge of +1 isn't settled here either.", "At each structure's end our DFT code searched for a lower electronic state, with the net spin free. The atoms were held in that search, so it can miss a state that is lower only once they have moved. For the states that count it found none more than 0.03 eV lower.", "At a charge of −2 the defect was also relaxed from the structure and spin that it has in HSE06, which gave no clearly lower state that it holds tightly. At a charge of −3 the defect was also relaxed from the structure and spin that it has in HSE06, which gave no clearly lower state that it holds tightly.", "With r²SCAN, VASP also relaxed the states that are stable or nearly so in a larger supercell, of 168 atoms whose images lie 13.9 Å apart, and corrected them likewise. That changed their energies by +0.01 eV at +1, 0.00 eV at 0, +0.03 eV at −1, +0.12 eV at −2 and +0.18 eV at −3. DD-RSH-CAM wasn't run in that cell, and its energies at those charges are given the same changes. Any other charge takes the change of the nearest one that was repeated without a trapped carrier, or of that one's earlier structure where the larger cell chose another. Where its own hole is spread and not trapped, that state takes the change of the one without it.", "As the Fermi level rises through the gap, the defect's charge seems to go from +1 to 0, then −1, then −2, then −3. (+1/0) isn't settled, and came out 0.71 eV above the valence-band top and 6.75 eV below the conduction-band bottom. (0/−1) lies 5.56 eV above the valence-band top and 1.89 eV below the conduction-band bottom. (−1/−2) lies 5.87 eV above the valence-band top and 1.59 eV below the conduction-band bottom. (−2/−3) lies 6.73 eV above the valence-band top and 0.73 eV below the conduction-band bottom.", "Counting from the valence-band top, the study from r²SCAN's energies, in HSE06's gap of 5.8 eV, has (+1/0) at 0.40 eV; (0/−2) at 4.60 eV; (−2/−3) at 5.68 eV. That puts (+1/0) 5.37 eV, (0/−2) 1.17 eV and (−2/−3) 0.09 eV below HSE06's conduction-band bottom. That study's energy at a charge of +1 isn't plain r²SCAN's, whose self-interaction tends to spread a carrier. The trapped hole's energy is taken from its orbital, as calculated in the same structure without that carrier. Not all of that study's levels are settled.", "At a charge of 0, it has 4 N at 2.02 Å, where Si had 4 N at 1.69 to 1.73 Å, and lies 0.3 Å off the site, and one N atom has moved 0.8 Å away from the defect's site. At a charge of +1, with one unpaired electron and 80% of the atoms' spin on two N, it has 4 N at 1.98 to 2.16 Å, where Si had 4 N at 1.69 to 1.73 Å, and one N atom has moved 0.9 Å away from the defect's site. At a charge of −1, with one unpaired electron and 74% of the atoms' spin on one Zr, it has 4 N at 2.09 to 2.13 Å, where Si had 4 N at 1.69 to 1.73 Å, and lies 0.4 Å off the site, and one N atom has moved 1.2 Å away from the defect's site. At a charge of −2, it has 4 N at 2.08 to 2.16 Å and 1 C at 2.26 Å, where Si had 4 N at 1.69 to 1.73 Å, and lies 0.6 Å off the site, and one N atom has moved 1.6 Å away from the defect's site. At a charge of −3, with one unpaired electron and 74% of the atoms' spin on one Zr, it has 4 N at 2.05 to 2.14 Å, where Si had 4 N at 1.69 to 1.73 Å, and lies 0.5 Å off the site, and one N atom has moved 1.3 Å away from the defect's site.", "At a charge of +2 it can rearrange, but the best such structure that was found misses being stable by 0.55 eV where it comes nearest: it has 6 N at 2.01 to 2.45 Å and 1 C at 2.28 Å, where Si had 4 N at 1.69 to 1.73 Å (of which 1 N is now 3.26 Å away), and lies 1.4 Å off the site, and 2 N atoms have moved 1.4 to 1.7 Å off their sites, and two N have formed a bond of 1.37 Å.", "The defect's own relaxation in DD-RSH-CAM gained 1.00 eV at +2, 0.16 eV at +1, 0.16 eV at 0, 0.18 eV at −1, 0.14 eV at −2 and 0.30 eV at −3. With self-interaction taken out, the study in r²SCAN traps a hole 0.40 eV from the valence-band top, at a charge of +1. Methods can differ by half an eV or more on such a carrier, even on one structure.", "At a charge of −1 the defect can capture a hole from the valence-band top, which frees 5.56 eV. The atoms then move, by 3.8 amu^½ Å in mass-weighted distance, and give 0.96 eV to phonons, so the emission peaks at 4.60 eV. Of that relaxation, 0.26 eV is the correction for the cell's size, mostly for the ions' polarisation beyond it. The motion and its forces are only those within the cell. By the forces that set off that motion, the phonons' mean energy is 99 meV. That makes the band 0.72 eV wide at half its height in the cold, and 0.74 eV at 300 K. The two states' parabolas cross 5.5 eV up, which is the classical barrier to capture without light. Any error in DD-RSH-CAM's gap passes into these energies. Stiff modes rule the phonons' mean energy, and far softer ones the atoms' motion, so that Huang–Rhys factor can't be trusted. This isn't the light of a transition within Zr's own d or f shells, which wasn't calculated. This hybrid's light, as it's calculated here, wasn't checked against measurement.", "Where Zr has a partly filled d or f shell, its levels are less sure, since its starting structures and spins come from semilocal functionals, and a hybrid too can misplace such a shell. The search stops at a charge of −3, though the defect may have room for more electrons. So a level may be missing where the Fermi level is high. Runs beyond it were made, but some didn't settle or moved atoms too far out for this cell.", "In the study in r²SCAN, the last electron at a charge of −1, −2 and −3 is bound hardly more deeply, if at all, than one that traps itself in the perfect crystal, which gains 1.38 eV with its self-interaction avoided. So it may belong or pass to the host, and those charges may not be stable.", "The search can miss holes that are trapped on separate anions, and the hybrid was given a further start for them only where its notes say so, on one choice of atoms. So a state with several holes may lie lower than any here, by some tenths of an eV or more, which would move or add levels on the valence band's side.", "Only the nearest neighbours are listed, so longer bonds may be left out."]}, "run_times": ["HSE06 single point, with a search for lower states, in our DFT code (84 atoms): 262 s on 8 vCPUs (AMD EPYC).", "HSE06 relaxation, with a search for lower states, in our DFT code, 9 runs (84 atoms): 236 to 3,112 s each on 8 vCPUs (AMD EPYC, Intel Xeon).", "HSE06 band edges of the host in our DFT code (14 atoms): 15 s on 16 vCPUs (AMD EPYC).", "HSE06 relaxation of the host's own cell in our DFT code (14 atoms): 46 s on 8 vCPUs (Intel Xeon).", "HSE06 band edges of the host in our DFT code (14 atoms): 40 s on 8 vCPUs (AMD EPYC).", "DD-RSH-CAM single point, with a search for lower states, in our DFT code, 2 runs (84 atoms): 138 to 283 s each on 8 vCPUs (AMD EPYC).", "DD-RSH-CAM relaxation, with a search for lower states, in our DFT code, 10 runs (84 atoms): 471 to 3,157 s each on 8 vCPUs (AMD EPYC, Intel Xeon).", "DD-RSH-CAM band edges of the host in our DFT code (14 atoms): 22 s on 16 vCPUs (AMD EPYC).", "DD-RSH-CAM relaxation of the host's own cell in our DFT code (14 atoms): 86 s on 8 vCPUs (AMD EPYC).", "DD-RSH-CAM band edges of the host in our DFT code (14 atoms): 120 s on 8 vCPUs (Intel Xeon).", "r²SCAN single point, with a search for lower states, in our DFT code, 5 runs (84 atoms): 35 to 141 s each on 8 vCPUs (AMD EPYC, Intel Xeon).", "r²SCAN single point of a reference in our DFT code, 2 runs (2 atoms): 3 to 12 s each on 8 vCPUs (AMD EPYC, Intel Xeon).", "G₀W₀ of the host in our DFT code (14 atoms): 20 s on 16 vCPUs (Intel Xeon).", "G₀W₀ of a doped supercell in our DFT code, 2 runs (84 atoms): 61 to 62 s each on 16 vCPUs (AMD EPYC)."]}